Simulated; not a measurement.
{"formula": "C21H15N3O", "space_group": "P-1", "property": "band gap", "method": {"name": "HSE06, without phonons or spin–orbit coupling, but for the values that name the coupling", "program": "dft", "known_error": ""}, "notes": ["HSE06's band edges were sought on its k-mesh, at points where the ground state's bands lie at or near their edges, and where its own levels pointed to a narrower gap. So a place that symmetry doesn't fix is usually taken from those bands, and is only rough.", "Coordinates of k are in the reciprocal axes of the conventional cell."], "values": {"band_gap_eV": 3.02, "gap_type": "indirect", "valence_top_at": "Γ", "conduction_bottom_at": "zone-boundary point k = (0.5, 0, 0.5)", "least_direct_gap_eV": 3.08, "least_direct_gap_at": "near k = (0.32, 0.1, 0.36)", "band_gap_with_spin_orbit_eV": 3.02}, "structure": {"cell": {"a": 5.912, "b": 10.843, "c": 12.153, "alpha": 78.02, "beta": 78.02, "gamma": 86.17}, "sites": [["C", "2i", 0.0125, 0.157, 0.2922], ["C", "2i", 0.0482, 0.323, 0.7474], ["C", "2i", 0.0517, 0.6812, 0.1328], ["C", "2i", 0.0605, 0.2186, 0.0544], ["C", "2i", 0.1309, 0.848, 0.8786], ["C", "2i", 0.1441, 0.1594, 0.463], ["C", "2i", 0.155, 0.8788, 0.7604], ["C", "2i", 0.2038, 0.224, 0.2255], ["C", "2i", 0.227, 0.2542, 0.1068], ["C", "2i", 0.251, 0.5517, 0.2997], ["C", "2i", 0.2576, 0.2473, 0.7437], ["C", "2i", 0.2784, 0.2029, 0.859], ["C", "2i", 0.321, 0.5664, 0.767], ["C", "2i", 0.3503, 0.5589, 0.1803], ["C", "2i", 0.3694, 0.4817, 0.3831], ["C", "2i", 0.3715, 0.9068, 0.2017], ["C", "2i", 0.391, 0.865, 0.3164], ["C", "2i", 0.4258, 0.2138, 0.6557], ["C", "2i", 0.42, 0.5756, 0.6497], ["C", "2i", 0.4344, 0.502, 0.8502], ["C", "2i", 0.4645, 0.1274, 0.8873], ["H", "2i", 0.0927, 0.119, 0.5537], ["H", "2i", 0.1468, 0.2621, 0.4503], ["H", "2i", 0.1535, 0.6105, 0.792], ["H", "2i", 0.2601, 0.8763, 0.9192], ["H", "2i", 0.2242, 0.966, 0.1817], ["H", "2i", 0.302, 0.9317, 0.708], ["H", "2i", 0.2612, 0.8931, 0.3842], ["H", "2i", 0.2876, 0.4756, 0.4726], ["H", "2i", 0.3165, 0.1222, 0.4308], ["H", "2i", 0.3349, 0.254, 0.2638], ["H", "2i", 0.3774, 0.3049, 0.0552], ["H", "2i", 0.3271, 0.6274, 0.5856], ["H", "2i", 0.3601, 0.4981, 0.9401], ["H", "2i", 0.4139, 0.2496, 0.567], ["H", "2i", 0.4814, 0.0977, 0.9759], ["O", "2i", 0.0236, 0.8779, 0.5918], ["N", "2i", 0.0481, 0.6123, 0.3352], ["N", "2i", 0.091, 0.246, 0.9329], ["N", "2i", 0.2448, 0.6244, 0.0952]], "relaxed_in": "r²SCAN+rVV10", "starting_structure": "a measured one from the Crystallography Open Database"}, "ground_state": {"method": "r²SCAN+rVV10", "program": "dft", "energy_above_hull_meV_per_atom": 205, "band_gap_eV": 2.33, "magnetic_order": "none"}, "notes_on_the_results": {"notes": ["Spin–orbit coupling doesn't change the gap in r²SCAN on this structure, and so is taken not to change HSE06's."]}, "run_times": {"this_property": ["HSE06 single point with band energies (80 atoms, 12 k-points, bands at 6 k-points): 27 s on 32 vCPUs (AMD EPYC).", "r²SCAN single point, 2 runs (80 atoms): 8 s (16 k-points) and 15 s (63 k-points) on 16 vCPUs.", "r²SCAN single point with band energies, 2 runs (80 atoms, 16 k-points): 19 s (bands at 67 k-points) and 19 s (bands at 60 k-points) on 16 vCPUs (AMD EPYC).", "r²SCAN+SOC single point with band energies (80 atoms, 16 k-points, with a search for the band edges over many further k-points): 61 s on 16 vCPUs (Intel Xeon).", "Together these used 47 vCPU-minutes.", "Of these, the runs added for a study of the band edges with spin–orbit coupling (methods run: r²SCAN, r²SCAN+SOC) used 33 vCPU-minutes.", "A calculation may also rest on runs that weren't added for it."]}}